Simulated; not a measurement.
{"formula": "La2Pt4Ga3Sn", "space_group": "P-4m2", "property": "Mössbauer parameters", "of": {"nucleus": "119Sn"}, "method": {"name": "r²SCAN", "program": "dft", "known_error": "In our tests its isomer shifts missed 27 measured ones by 0.12 mm/s on average, and its splittings were typically a quarter off, and too large for tin(II)."}, "notes": ["The parameters are for atoms at rest. Velocities are for the γ ray of 23.87 keV. The splitting has the sign of eQVzz, for the excited level's tabulated quadrupole moment Q of −132 mb (Stone, IAEA, INDC(NDS)-0833, 2021).", "The isomer shift is against CaSnO₃ or SnO₂, from the density at the nucleus by a straight line that is fitted to the measured shifts of 27 sites. How well it ranks similar crystals hasn't been tested.", "Spin–orbit coupling is left out, which can move the gradients at and beside Pt and Sn. In our tests it moved some heavy elements' by next to nothing, and Bi's in Bi₂Se₃ by over half."], "structure": {"cell": {"a": 4.434, "c": 10.333}, "sites": [["La", "2g", 0, 0.5, 0.2446], ["Pt", "1a", 0, 0, 0], ["Pt", "1b", 0.5, 0.5, 0], ["Pt", "2g", 0, 0.5, 0.6395], ["Ga", "1c", 0.5, 0.5, 0.5], ["Ga", "2g", 0, 0.5, 0.8791], ["Sn", "1d", 0, 0, 0.5]], "relaxed_in": "r²SCAN", "starting_structure": "a calculated one from the Alexandria database"}, "values": {"sites": {"Sn": {"isomer_shift_mm_per_s": 1.6, "quadrupole_splitting_mm_per_s": 0.67, "Vzz_1e21_V_per_m2": -8.08, "asymmetry": 0, "Vzz_axis": "along c"}}}, "ground_state": {"method": "r²SCAN", "program": "dft", "energy_above_hull_meV_per_atom": 5, "magnetic_order": "none"}, "notes_on_the_results": {"notes": ["By Löwdin's projections, Sn's valence shell holds 1.30 s and 2.75 p electrons, of which the p orbital along the axis of Vzz holds 0.99 electrons, and the two across it 0.88 each on average. These counts move charge from anions to cations, so they compare only between sites with like neighbours, and to about 0.03 electron. In our tests an imbalance of under 0.2 electron followed the gradient poorly. In a few test crystals an s electron was worth about +3.6 mm/s of shift, and a p electron −0.4."]}, "run_times": {"this_property": ["r²SCAN single point with electric field gradients, 2 runs (10 atoms): 22 s (968 k-points) and 32 s (1,960 k-points) on 16 vCPUs (AMD EPYC).", "r²SCAN single point (10 atoms, 432 k-points): 48 s on 4 vCPUs (AMD EPYC).", "Together these used 18 vCPU-minutes."]}}